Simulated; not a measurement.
{"material": "amorphous Hf₀.₉Pr₀.₁O₁.₉₅ on GaN", "family": "amorphous insulators on GaN and silicon carbide", "design": {"channel": "GaN", "host": "Hf", "guest": "Pr", "share": 0.1, "nitrogen": 0}, "what": "one periodic stack of amorphous Hf₀.₉Pr₀.₁O₁.₉₅ and GaN(0001), with two interfaces", "formula": "Ga120Hf32Pr4H18N120O79", "method": "Quenched from the melt with the learned potential PET-MAD, and partly relaxed in r²SCAN (our DFT code) with the channel's inner planes held. The barriers use this stack's line-up, HSE06 edges for the channel, and dielectric-dependent PBE0 edges for the vibrating glass. The channel is two mirrored halves, whose backs are capped with hydrogen and face each other across a gap.", "check_against_measurements": {"summary": "Barriers for holes were compared with 18 photoemission values from three groups, mostly of simple oxides on GaN. A change of insulator within one group's values was 0.63 eV off, against 1.03 eV for predicting no change, but among the metal oxides alone it was hardly better than predicting no change. Barriers for electrons failed the same check (1.6 eV off, no better than no change), and oxynitrides, the interface's own dipole and the other properties are unchecked.", "properties": {"barrier for holes": {"bar": "missed, with an error in a change of 0.63 eV, where 0.5 was allowed and predicting no change gives 1.03", "least_change_taken_as_resolved": "0.65 eV"}}, "failed": {"barrier for electrons": "an error in a change of 1.63 eV, against a bar of 0.50 and 1.60 for predicting no change"}}, "known_limit": "Against 12 measured cases on GaN and SiC, ten of this method's conduction edges were within about 0.8 eV, as often high as low. MgO's was about 3 eV too low, and that of an oxide of Al and Ti 1.5 eV too high. So a change in the barrier for electrons between insulators was no better than predicting none. Where our DFT code holds a lanthanide's 4f shell in the core, it uses pslibrary's PAW files with an added f projector. That projector was set by agreement with VASP, so a repeat in VASP isn't wholly independent.", "caveats": ["The learned potential treated Pr as La. DFT has Pr with its 4f shell in the core, so the edges leave out any 4f levels.", "By our own rule, a cell is partly crystallised if its cations' strongest Bragg peak is over half a perfect crystal's. Glassy ones have 0.15 to 0.4 of it, and some lie between.", "The hybrid's gaps of these glasses can miss those of real films by about 2 eV either way. Silica's is 9.9 eV against a measured 8.9 (Afanas'ev and Stesmans, 2000), and MgO's barriers on GaN are 2.3 eV for holes and 0.1 for electrons, against a measured 1.2 and 2.8 (Supardan and colleagues, 2019)."], "against_photoemission": "This very pair wasn't compared. In the check's HfO₂ on GaN, the barrier for holes is 0.31 eV above the median of 2 series of measurements (whose values span 1.3 eV). This design may miss by another amount.", "quench_ps": 13.8, "partly_crystallised": false, "strongest_bragg_peak_of_the_cations": 0.257, "barriers_ev": {"electrons": 1.16, "holes": 1.673}, "r2scan_gap_at_one_k_point_ev": 2.426, "largest_force_left_ev_angstrom": 0.112, "structure_from_learned_potential": {"lattice_angstrom": [[9.567, 5.524, 0.0], [-9.567, 5.524, 0.0], [0.0, 0.0, 44.791]], "sites_fractional": [["Ga", 0.0025, 0.5043, 0.6268], ["Ga", 0.1701, 0.8357, 0.6272], ["Ga", 0.003, 0.0066, 0.6258], ["Ga", 0.1655, 0.3361, 0.6262], ["Ga", 0.3361, 0.6686, 0.6266], ["Ga", 0.328, 0.1683, 0.6245], ["Ga", 0.4998, 0.5009, 0.6267], ["Ga", 0.6719, 0.842, 0.6291], ["Ga", 0.4962, 0.9985, 0.6259], ["Ga", 0.6693, 0.341, 0.6239], ["Ga", 0.8358, 0.6729, 0.6263], ["Ga", 0.8317, 0.1699, 0.6252], ["N", 0.1695, 0.6698, 0.6124], ["N", 0.3322, 0.0023, 0.6118], ["N", 0.1622, 0.1711, 0.6101], ["N", 0.3343, 0.5021, 0.6122], ["N", 0.5038, 0.8355, 0.6126], ["N", 0.4993, 0.3355, 0.6116], ["N", 0.6669, 0.6709, 0.6137], ["N", 0.8344, 0.0032, 0.6119], ["N", 0.663, 0.1683, 0.6122], ["N", 0.8382, 0.5077, 0.6114], ["N", 0.004, 0.8386, 0.6127], ["N", 0.9991, 0.3368, 0.6121], ["Ga", 0.167, 0.667, 0.5687], ["Ga", 0.333, 0.9999, 0.5684], ["Ga", 0.1655, 0.1672, 0.5676], ["Ga", 0.3334, 0.5002, 0.5686], ["Ga", 0.501, 0.8332, 0.5689], ["Ga", 0.4997, 0.3338, 0.5682], ["Ga", 0.6667, 0.6675, 0.5693], ["Ga", 0.8332, 0.9997, 0.5686], ["Ga", 0.6659, 0.1663, 0.5684], ["Ga", 0.8348, 0.5015, 0.5682], ["Ga", 0.001, 0.8342, 0.5688], ["Ga", 0.0002, 0.3339, 0.5685], ["N", 0.0, 0.5, 0.5541], ["N", 0.1667, 0.8333, 0.5541], ["N", 0.0, 0.0, 0.5541], ["N", 0.1667, 0.3333, 0.5541], ["N", 0.3333, 0.6667, 0.5541], ["N", 0.3333, 0.1667, 0.5541], ["N", 0.5, 0.5, 0.5541], ["N", 0.6667, 0.8333, 0.5541], ["N", 0.5, 0.0, 0.5541], ["N", 0.6667, 0.3333, 0.5541], ["N", 0.8333, 0.6667, 0.5541], ["N", 0.8333, 0.1667, 0.5541], ["Ga", 0.0, 0.5, 0.5104], ["Ga", 0.1667, 0.8333, 0.5104], ["Ga", 0.0, 0.0, 0.5104], ["Ga", 0.1667, 0.3333, 0.5104], ["Ga", 0.3333, 0.6667, 0.5104], ["Ga", 0.3333, 0.1667, 0.5104], ["Ga", 0.5, 0.5, 0.5104], ["Ga", 0.6667, 0.8333, 0.5104], ["Ga", 0.5, 0.0, 0.5104], ["Ga", 0.6667, 0.3333, 0.5104], ["Ga", 0.8333, 0.6667, 0.5104], ["Ga", 0.8333, 0.1667, 0.5104], ["N", 0.1667, 0.6667, 0.4961], ["N", 0.3333, 1.0, 0.4961], ["N", 0.1667, 0.1667, 0.4961], ["N", 0.3333, 0.5, 0.4961], ["N", 0.5, 0.8333, 0.4961], ["N", 0.5, 0.3333, 0.4961], ["N", 0.6667, 0.6667, 0.4961], ["N", 0.8333, 1.0, 0.4961], ["N", 0.6667, 0.1667, 0.4961], ["N", 0.8333, 0.5, 0.4961], ["N", 0.0, 0.8333, 0.4961], ["N", 1.0, 0.3333, 0.4961], ["Ga", 0.1667, 0.6667, 0.4525], ["Ga", 0.3333, 1.0, 0.4525], ["Ga", 0.1667, 0.1667, 0.4525], ["Ga", 0.3333, 0.5, 0.4525], ["Ga", 0.5, 0.8333, 0.4525], ["Ga", 0.5, 0.3333, 0.4525], ["Ga", 0.6667, 0.6667, 0.4525], ["Ga", 0.8333, 1.0, 0.4525], ["Ga", 0.6667, 0.1667, 0.4525], ["Ga", 0.8333, 0.5, 0.4525], ["Ga", 0.0, 0.8333, 0.4525], ["Ga", 1.0, 0.3333, 0.4525], ["N", 0.0, 0.5, 0.4382], ["N", 0.1667, 0.8333, 0.4382], ["N", 0.0, 0.0, 0.4382], ["N", 0.1667, 0.3333, 0.4382], ["N", 0.3333, 0.6667, 0.4382], ["N", 0.3333, 0.1667, 0.4382], ["N", 0.5, 0.5, 0.4382], ["N", 0.6667, 0.8333, 0.4382], ["N", 0.5, 0.0, 0.4382], ["N", 0.6667, 0.3333, 0.4382], ["N", 0.8333, 0.6667, 0.4382], ["N", 0.8333, 0.1667, 0.4382], ["Ga", 0.0, 0.5, 0.3945], ["Ga", 0.1667, 0.8333, 0.3945], ["Ga", 0.0, 0.0, 0.3945], ["Ga", 0.1667, 0.3333, 0.3945], ["Ga", 0.3333, 0.6667, 0.3945], ["Ga", 0.3333, 0.1667, 0.3945], ["Ga", 0.5, 0.5, 0.3945], ["Ga", 0.6667, 0.8333, 0.3945], ["Ga", 0.5, 0.0, 0.3945], ["Ga", 0.6667, 0.3333, 0.3945], ["Ga", 0.8333, 0.6667, 0.3945], ["Ga", 0.8333, 0.1667, 0.3945], ["N", 0.1667, 0.6667, 0.3802], ["N", 0.3333, 1.0, 0.3802], ["N", 0.1667, 0.1667, 0.3802], ["N", 0.3333, 0.5, 0.3802], ["N", 0.5, 0.8333, 0.3802], ["N", 0.5, 0.3333, 0.3802], ["N", 0.6667, 0.6667, 0.3802], ["N", 0.8333, 1.0, 0.3802], ["N", 0.6667, 0.1667, 0.3802], ["N", 0.8333, 0.5, 0.3802], ["N", 0.0, 0.8333, 0.3802], ["N", 1.0, 0.3333, 0.3802], ["H", 0.3333, 1.0, 0.3574], ["H", 0.1667, 0.1667, 0.3574], ["H", 0.3333, 0.5, 0.3574], ["H", 0.5, 0.8333, 0.3574], ["H", 0.6667, 0.6667, 0.3574], ["H", 0.6667, 0.1667, 0.3574], ["H", 0.8333, 0.5, 0.3574], ["H", 0.0, 0.8333, 0.3574], ["H", 1.0, 0.3333, 0.3574], ["Ga", 0.0015, 0.4963, 0.0009], ["Ga", 0.1671, 0.8292, 0.0012], ["Ga", 0.0009, 0.9971, 0.003], ["Ga", 0.1663, 0.3293, 0.9979], ["Ga", 0.337, 0.6612, 0.0016], ["Ga", 0.3286, 0.1604, 0.9987], ["Ga", 0.5013, 0.4958, 0.9969], ["Ga", 0.6647, 0.8319, 0.9983], ["Ga", 0.5017, 0.9983, 0.0026], ["Ga", 0.6676, 0.3305, 0.0013], ["Ga", 0.8345, 0.6629, 0.9992], ["Ga", 0.833, 0.1682, 0.0018], ["N", 0.1703, 0.6647, 0.0147], ["N", 0.333, 0.9974, 0.0143], ["N", 0.1664, 0.1646, 0.0148], ["N", 0.335, 0.4923, 0.0138], ["N", 0.5032, 0.8326, 0.0155], ["N", 0.4976, 0.3283, 0.0131], ["N", 0.6659, 0.6653, 0.0121], ["N", 0.8313, 0.9973, 0.0139], ["N", 0.6669, 0.1659, 0.0158], ["N", 0.834, 0.4972, 0.0149], ["N", 0.999, 0.8283, 0.0149], ["N", 0.0024, 0.3306, 0.0145], ["Ga", 0.1674, 0.6665, 0.0581], ["Ga", 0.3331, 0.0003, 0.058], ["Ga", 0.1675, 0.1676, 0.0579], ["Ga", 0.3338, 0.498, 0.0573], ["Ga", 0.5009, 0.8332, 0.0585], ["Ga", 0.4992, 0.3329, 0.0571], ["Ga", 0.666, 0.6664, 0.0568], ["Ga", 0.8323, 0.9991, 0.0579], ["Ga", 0.667, 0.167, 0.0588], ["Ga", 0.8336, 0.4998, 0.0581], ["Ga", 0.9996, 0.832, 0.0583], ["Ga", 0.0013, 0.3332, 0.0579], ["N", 0.0, 0.5, 0.0723], ["N", 0.1667, 0.8333, 0.0723], ["N", 0.0, 0.0, 0.0723], ["N", 0.1667, 0.3333, 0.0723], ["N", 0.3333, 0.6667, 0.0723], ["N", 0.3333, 0.1667, 0.0723], ["N", 0.5, 0.5, 0.0723], ["N", 0.6667, 0.8333, 0.0723], ["N", 0.5, 0.0, 0.0723], ["N", 0.6667, 0.3333, 0.0723], ["N", 0.8333, 0.6667, 0.0723], ["N", 0.8333, 0.1667, 0.0723], ["Ga", 0.0, 0.5, 0.116], ["Ga", 0.1667, 0.8333, 0.116], ["Ga", 0.0, 0.0, 0.116], ["Ga", 0.1667, 0.3333, 0.116], ["Ga", 0.3333, 0.6667, 0.116], ["Ga", 0.3333, 0.1667, 0.116], ["Ga", 0.5, 0.5, 0.116], ["Ga", 0.6667, 0.8333, 0.116], ["Ga", 0.5, 0.0, 0.116], ["Ga", 0.6667, 0.3333, 0.116], ["Ga", 0.8333, 0.6667, 0.116], ["Ga", 0.8333, 0.1667, 0.116], ["N", 0.1667, 0.6667, 0.1303], ["N", 0.3333, 1.0, 0.1303], ["N", 0.1667, 0.1667, 0.1303], ["N", 0.3333, 0.5, 0.1303], ["N", 0.5, 0.8333, 0.1303], ["N", 0.5, 0.3333, 0.1303], ["N", 0.6667, 0.6667, 0.1303], ["N", 0.8333, 1.0, 0.1303], ["N", 0.6667, 0.1667, 0.1303], ["N", 0.8333, 0.5, 0.1303], ["N", 0.0, 0.8333, 0.1303], ["N", 1.0, 0.3333, 0.1303], ["Ga", 0.1667, 0.6667, 0.174], ["Ga", 0.3333, 1.0, 0.174], ["Ga", 0.1667, 0.1667, 0.174], ["Ga", 0.3333, 0.5, 0.174], ["Ga", 0.5, 0.8333, 0.174], ["Ga", 0.5, 0.3333, 0.174], ["Ga", 0.6667, 0.6667, 0.174], ["Ga", 0.8333, 1.0, 0.174], ["Ga", 0.6667, 0.1667, 0.174], ["Ga", 0.8333, 0.5, 0.174], ["Ga", 0.0, 0.8333, 0.174], ["Ga", 1.0, 0.3333, 0.174], ["N", 0.0, 0.5, 0.1882], ["N", 0.1667, 0.8333, 0.1882], ["N", 0.0, 0.0, 0.1882], ["N", 0.1667, 0.3333, 0.1882], ["N", 0.3333, 0.6667, 0.1882], ["N", 0.3333, 0.1667, 0.1882], ["N", 0.5, 0.5, 0.1882], ["N", 0.6667, 0.8333, 0.1882], ["N", 0.5, 0.0, 0.1882], ["N", 0.6667, 0.3333, 0.1882], ["N", 0.8333, 0.6667, 0.1882], ["N", 0.8333, 0.1667, 0.1882], ["Ga", 0.0, 0.5, 0.2319], ["Ga", 0.1667, 0.8333, 0.2319], ["Ga", 0.0, 0.0, 0.2319], ["Ga", 0.1667, 0.3333, 0.2319], ["Ga", 0.3333, 0.6667, 0.2319], ["Ga", 0.3333, 0.1667, 0.2319], ["Ga", 0.5, 0.5, 0.2319], ["Ga", 0.6667, 0.8333, 0.2319], ["Ga", 0.5, 0.0, 0.2319], ["Ga", 0.6667, 0.3333, 0.2319], ["Ga", 0.8333, 0.6667, 0.2319], ["Ga", 0.8333, 0.1667, 0.2319], ["N", 0.1667, 0.6667, 0.2462], ["N", 0.3333, 1.0, 0.2462], ["N", 0.1667, 0.1667, 0.2462], ["N", 0.3333, 0.5, 0.2462], ["N", 0.5, 0.8333, 0.2462], ["N", 0.5, 0.3333, 0.2462], ["N", 0.6667, 0.6667, 0.2462], ["N", 0.8333, 1.0, 0.2462], ["N", 0.6667, 0.1667, 0.2462], ["N", 0.8333, 0.5, 0.2462], ["N", 0.0, 0.8333, 0.2462], ["N", 1.0, 0.3333, 0.2462], ["H", 0.3333, 1.0, 0.269], ["H", 0.1667, 0.1667, 0.269], ["H", 0.3333, 0.5, 0.269], ["H", 0.5, 0.8333, 0.269], ["H", 0.6667, 0.6667, 0.269], ["H", 0.6667, 0.1667, 0.269], ["H", 0.8333, 0.5, 0.269], ["H", 0.0, 0.8333, 0.269], ["H", 1.0, 0.3333, 0.269], ["O", 0.8701, 0.4826, 0.7697], ["O", 0.6143, 0.5083, 0.8908], ["Hf", 0.3445, 0.1277, 0.7367], ["O", 0.833, 0.6383, 0.9588], ["O", 0.9352, 0.3094, 0.803], ["Hf", 0.6202, 0.3571, 0.8605], ["O", 0.5254, 0.4731, 0.9552], ["Hf", 0.0043, 0.1708, 0.8129], ["O", 0.7489, 0.665, 0.7837], ["O", 0.2745, 0.7215, 0.9183], ["O", 0.8323, 0.4499, 0.8549], ["O", 0.4954, 0.4965, 0.766], ["O", 0.927, 0.1033, 0.7713], ["O", 0.6935, 0.3677, 0.6646], ["Hf", 0.8718, 0.0543, 0.6936], ["O", 0.3945, 0.6734, 0.9633], ["O", 0.4736, 0.9813, 0.6673], ["O", 0.281, 0.1772, 0.6625], ["O", 0.6973, 0.8624, 0.6707], ["O", 0.5297, 0.769, 0.8941], ["Hf", 0.285, 0.4311, 0.7583], ["O", 0.054, 0.8037, 0.9059], ["Hf", 0.068, 0.6494, 0.9315], ["O", 0.2123, 0.3224, 0.7997], ["O", 0.0213, 0.5081, 0.9608], ["O", 0.1713, 0.3558, 0.6678], ["Hf", 0.134, 0.9734, 0.934], ["O", 0.4892, 0.2499, 0.7676], ["Hf", 0.0066, 0.4578, 0.8356], ["Hf", 0.2795, 0.3764, 0.8429], ["O", 0.1505, 0.8251, 0.9593], ["Hf", 0.699, 0.4817, 0.9335], ["O", 0.6338, 0.2896, 0.9025], ["O", 0.4013, 0.2931, 0.8591], ["O", 0.1753, 0.8367, 0.6693], ["Hf", 0.3287, 0.3282, 0.6899], ["O", 0.9864, 0.9565, 0.8078], ["Pr", 0.5911, 0.6786, 0.7025], ["O", 0.2064, 0.758, 0.7836], ["O", 0.5178, 0.1425, 0.8486], ["O", 0.3542, 0.5115, 0.88], ["Hf", 0.5691, 0.66, 0.7954], ["Hf", 0.9588, 0.9654, 0.8623], ["O", 0.6909, 0.4961, 0.724], ["O", 0.8211, 0.1657, 0.9602], ["O", 0.1478, 0.1479, 0.8475], ["Hf", 0.1042, 0.446, 0.7], ["O", 0.7422, 0.0744, 0.7256], ["Hf", 0.5813, 0.6482, 0.8683], ["Hf", 0.6742, 0.4611, 0.768], ["O", 0.6849, 0.1719, 0.771], ["O", 0.027, 0.6615, 0.8278], ["Hf", 0.3505, 0.7573, 0.8098], ["Pr", 0.6138, 0.9907, 0.8628], ["Hf", 0.5294, 0.1554, 0.8002], ["Pr", 0.6257, 0.1735, 0.694], ["O", 0.6791, 0.8636, 0.9543], ["Pr", 0.328, 0.3329, 0.9265], ["O", 0.5044, 0.9507, 0.7968], ["Hf", 0.1086, 0.8546, 0.8074], ["Hf", 0.3397, 0.8143, 0.6946], ["Hf", 0.2994, 0.0829, 0.8578], ["O", 0.0977, 0.8926, 0.8535], ["Hf", 0.6506, 0.155, 0.9313], ["O", 0.4551, 0.2422, 0.7046], ["O", 0.8144, 0.157, 0.6661], ["O", 0.8522, 0.6842, 0.668], ["O", 0.2945, 0.1339, 0.9579], ["O", 0.5056, 0.5224, 0.8317], ["O", 0.1815, 0.6536, 0.7182], ["O", 0.7667, 0.0891, 0.9061], ["O", 0.8758, 0.5514, 0.9089], ["O", 0.9672, 0.6847, 0.7176], ["Hf", 0.8929, 0.2689, 0.7541], ["O", 0.3132, 0.4929, 0.7149], ["O", 0.2633, 0.0901, 0.9006], ["O", 0.6747, 0.8453, 0.7707], ["O", 0.0857, 0.5832, 0.8795], ["O", 0.8832, 0.3854, 0.7172], ["O", 0.1792, 0.323, 0.9573], ["O", 0.3029, 0.0331, 0.8102], ["O", 0.8729, 0.8914, 0.7216], ["O", 0.263, 0.2586, 0.7363], ["O", 0.004, 0.238, 0.7155], ["O", 0.5201, 0.9991, 0.9614], ["O", 0.008, 0.7973, 0.7687], ["O", 0.4893, 0.4914, 0.6687], ["Hf", 0.9518, 0.6697, 0.8707], ["Hf", 0.0492, 0.636, 0.7525], ["O", 0.1676, 0.9676, 0.723], ["O", 0.3849, 0.6391, 0.7805], ["O", 0.6362, 0.3581, 0.8134], ["O", 0.9939, 0.9918, 0.9613], ["O", 0.4414, 0.0047, 0.7322], ["Hf", 0.8342, 0.516, 0.6921], ["Hf", 0.8774, 0.8841, 0.7669], ["Hf", 0.4784, 0.8267, 0.9355], ["O", 0.3406, 0.6777, 0.6677], ["O", 0.98, 0.0119, 0.9053], ["O", 0.2338, 0.5695, 0.8329], ["O", 0.9943, 0.0009, 0.6681], ["O", 0.8075, 0.7521, 0.8638], ["O", 0.0727, 0.3269, 0.8509], ["Hf", 0.2926, 0.6629, 0.8771], ["O", 0.5036, 0.9954, 0.9065], ["O", 0.3518, 0.8346, 0.8523], ["O", 0.8516, 0.0451, 0.8435], ["O", 0.5516, 0.7686, 0.8333], ["Hf", 0.8529, 0.0273, 0.9381], ["Hf", 0.0298, 0.8609, 0.6927], ["Hf", 0.5821, 0.9574, 0.7532], ["O", 0.0991, 0.4447, 0.7538], ["O", 0.4921, 0.8074, 0.7211], ["O", 0.003, 0.5044, 0.6684], ["O", 0.6728, 0.3194, 0.9596]]}, "structure_after_r2scan": {"lattice_angstrom": [[9.567, 5.524, 0.0], [-9.567, 5.524, 0.0], [0.0, 0.0, 44.791]], "sites_fractional": [["Ga", 0.0006, 0.5028, 0.6283], ["Ga", 0.169, 0.8355, 0.6272], ["Ga", 0.0019, 0.006, 0.6258], ["Ga", 0.1668, 0.3359, 0.6261], ["Ga", 0.333, 0.6666, 0.627], ["Ga", 0.3285, 0.1683, 0.6242], ["Ga", 0.5008, 0.5021, 0.6266], ["Ga", 0.6715, 0.8409, 0.6291], ["Ga", 0.4952, 0.9971, 0.6253], ["Ga", 0.668, 0.3401, 0.6242], ["Ga", 0.8348, 0.672, 0.6266], ["Ga", 0.8304, 0.1686, 0.6249], ["N", 0.1668, 0.6682, 0.6128], ["N", 0.3313, 0.0015, 0.6116], ["N", 0.162, 0.1703, 0.6103], ["N", 0.3346, 0.5024, 0.6121], ["N", 0.5017, 0.8328, 0.6128], ["N", 0.4994, 0.3363, 0.6115], ["N", 0.6673, 0.6712, 0.6134], ["N", 0.834, 0.0027, 0.6118], ["N", 0.6622, 0.1679, 0.612], ["N", 0.8379, 0.5068, 0.6119], ["N", 0.0029, 0.8381, 0.6128], ["N", 0.9993, 0.3369, 0.6127], ["Ga", 0.1665, 0.6667, 0.569], ["Ga", 0.3327, 0.9998, 0.5683], ["Ga", 0.1653, 0.1671, 0.5677], ["Ga", 0.3337, 0.5005, 0.5686], ["Ga", 0.5006, 0.8327, 0.569], ["Ga", 0.4998, 0.3341, 0.5682], ["Ga", 0.6667, 0.6676, 0.5692], ["Ga", 0.8332, 0.9997, 0.5685], ["Ga", 0.6657, 0.1665, 0.5683], ["Ga", 0.8351, 0.5016, 0.5685], ["Ga", 0.0008, 0.8341, 0.5689], ["Ga", 0.0004, 0.3344, 0.5688], ["N", 0.0, 0.5, 0.5541], ["N", 0.1667, 0.8333, 0.5541], ["N", 0.0, 0.0, 0.5541], ["N", 0.1667, 0.3333, 0.5541], ["N", 0.3333, 0.6667, 0.5541], ["N", 0.3333, 0.1667, 0.5541], ["N", 0.5, 0.5, 0.5541], ["N", 0.6667, 0.8333, 0.5541], ["N", 0.5, 0.0, 0.5541], ["N", 0.6667, 0.3333, 0.5541], ["N", 0.8333, 0.6667, 0.5541], ["N", 0.8333, 0.1667, 0.5541], ["Ga", 0.0, 0.5, 0.5104], ["Ga", 0.1667, 0.8333, 0.5104], ["Ga", 0.0, 0.0, 0.5104], ["Ga", 0.1667, 0.3333, 0.5104], ["Ga", 0.3333, 0.6667, 0.5104], ["Ga", 0.3333, 0.1667, 0.5104], ["Ga", 0.5, 0.5, 0.5104], ["Ga", 0.6667, 0.8333, 0.5104], ["Ga", 0.5, 0.0, 0.5104], ["Ga", 0.6667, 0.3333, 0.5104], ["Ga", 0.8333, 0.6667, 0.5104], ["Ga", 0.8333, 0.1667, 0.5104], ["N", 0.1667, 0.6667, 0.4961], ["N", 0.3333, 1.0, 0.4961], ["N", 0.1667, 0.1667, 0.4961], ["N", 0.3333, 0.5, 0.4961], ["N", 0.5, 0.8333, 0.4961], ["N", 0.5, 0.3333, 0.4961], ["N", 0.6667, 0.6667, 0.4961], ["N", 0.8333, 1.0, 0.4961], ["N", 0.6667, 0.1667, 0.4961], ["N", 0.8333, 0.5, 0.4961], ["N", 0.0, 0.8333, 0.4961], ["N", 1.0, 0.3333, 0.4961], ["Ga", 0.1667, 0.6667, 0.4525], ["Ga", 0.3333, 1.0, 0.4525], ["Ga", 0.1667, 0.1667, 0.4525], ["Ga", 0.3333, 0.5, 0.4525], ["Ga", 0.5, 0.8333, 0.4525], ["Ga", 0.5, 0.3333, 0.4525], ["Ga", 0.6667, 0.6667, 0.4525], ["Ga", 0.8333, 1.0, 0.4525], ["Ga", 0.6667, 0.1667, 0.4525], ["Ga", 0.8333, 0.5, 0.4525], ["Ga", 0.0, 0.8333, 0.4525], ["Ga", 1.0, 0.3333, 0.4525], ["N", 0.0, 0.5, 0.4382], ["N", 0.1667, 0.8333, 0.4382], ["N", 0.0, 0.0, 0.4382], ["N", 0.1667, 0.3333, 0.4382], ["N", 0.3333, 0.6667, 0.4382], ["N", 0.3333, 0.1667, 0.4382], ["N", 0.5, 0.5, 0.4382], ["N", 0.6667, 0.8333, 0.4382], ["N", 0.5, 0.0, 0.4382], ["N", 0.6667, 0.3333, 0.4382], ["N", 0.8333, 0.6667, 0.4382], ["N", 0.8333, 0.1667, 0.4382], ["Ga", 0.0, 0.5, 0.3945], ["Ga", 0.1667, 0.8333, 0.3945], ["Ga", 0.0, 0.0, 0.3945], ["Ga", 0.1667, 0.3333, 0.3945], ["Ga", 0.3333, 0.6667, 0.3945], ["Ga", 0.3333, 0.1667, 0.3945], ["Ga", 0.5, 0.5, 0.3945], ["Ga", 0.6667, 0.8333, 0.3945], ["Ga", 0.5, 0.0, 0.3945], ["Ga", 0.6667, 0.3333, 0.3945], ["Ga", 0.8333, 0.6667, 0.3945], ["Ga", 0.8333, 0.1667, 0.3945], ["N", 0.1667, 0.6667, 0.3802], ["N", 0.3333, 1.0, 0.3802], ["N", 0.1667, 0.1667, 0.3802], ["N", 0.3333, 0.5, 0.3802], ["N", 0.5, 0.8333, 0.3802], ["N", 0.5, 0.3333, 0.3802], ["N", 0.6667, 0.6667, 0.3802], ["N", 0.8333, 1.0, 0.3802], ["N", 0.6667, 0.1667, 0.3802], ["N", 0.8333, 0.5, 0.3802], ["N", 0.0, 0.8333, 0.3802], ["N", 1.0, 0.3333, 0.3802], ["H", 0.3333, 1.0, 0.3574], ["H", 0.1667, 0.1667, 0.3574], ["H", 0.3333, 0.5, 0.3574], ["H", 0.5, 0.8333, 0.3574], ["H", 0.6667, 0.6667, 0.3574], ["H", 0.6667, 0.1667, 0.3574], ["H", 0.8333, 0.5, 0.3574], ["H", 0.0, 0.8333, 0.3574], ["H", 1.0, 0.3333, 0.3574], ["Ga", 0.0015, 0.4975, 0.0005], ["Ga", 0.1667, 0.8291, 0.0009], ["Ga", 0.001, 0.9972, 0.0029], ["Ga", 0.1655, 0.3287, 0.9973], ["Ga", 0.3374, 0.662, 0.0016], ["Ga", 0.3287, 0.161, 0.9986], ["Ga", 0.5013, 0.4961, 0.9966], ["Ga", 0.6651, 0.8327, 0.9982], ["Ga", 0.5017, 0.9986, 0.0025], ["Ga", 0.6676, 0.3309, 0.0011], ["Ga", 0.8335, 0.663, 0.9994], ["Ga", 0.8333, 0.1694, 0.0016], ["N", 0.1706, 0.6652, 0.0145], ["N", 0.3327, 0.9975, 0.0141], ["N", 0.1665, 0.1649, 0.0147], ["N", 0.3345, 0.492, 0.0135], ["N", 0.5038, 0.8333, 0.0155], ["N", 0.498, 0.329, 0.013], ["N", 0.665, 0.6657, 0.0122], ["N", 0.8318, 0.9985, 0.0139], ["N", 0.667, 0.1664, 0.0157], ["N", 0.834, 0.4975, 0.0148], ["N", 0.9992, 0.8284, 0.0148], ["N", 0.0027, 0.3319, 0.0143], ["Ga", 0.1674, 0.6666, 0.058], ["Ga", 0.333, 0.0002, 0.0579], ["Ga", 0.1674, 0.1677, 0.0578], ["Ga", 0.3335, 0.4978, 0.0571], ["Ga", 0.501, 0.8333, 0.0584], ["Ga", 0.4992, 0.3329, 0.0571], ["Ga", 0.6657, 0.6663, 0.0568], ["Ga", 0.8323, 0.9994, 0.0579], ["Ga", 0.6669, 0.1671, 0.0587], ["Ga", 0.8336, 0.4998, 0.058], ["Ga", 0.9996, 0.832, 0.0582], ["Ga", 0.0015, 0.3335, 0.0577], ["N", 0.0, 0.5, 0.0723], ["N", 0.1667, 0.8333, 0.0723], ["N", 0.0, 0.0, 0.0723], ["N", 0.1667, 0.3333, 0.0723], ["N", 0.3333, 0.6667, 0.0723], ["N", 0.3333, 0.1667, 0.0723], ["N", 0.5, 0.5, 0.0723], ["N", 0.6667, 0.8333, 0.0723], ["N", 0.5, 0.0, 0.0723], ["N", 0.6667, 0.3333, 0.0723], ["N", 0.8333, 0.6667, 0.0723], ["N", 0.8333, 0.1667, 0.0723], ["Ga", 0.0, 0.5, 0.116], ["Ga", 0.1667, 0.8333, 0.116], ["Ga", 0.0, 0.0, 0.116], ["Ga", 0.1667, 0.3333, 0.116], ["Ga", 0.3333, 0.6667, 0.116], ["Ga", 0.3333, 0.1667, 0.116], ["Ga", 0.5, 0.5, 0.116], ["Ga", 0.6667, 0.8333, 0.116], ["Ga", 0.5, 0.0, 0.116], ["Ga", 0.6667, 0.3333, 0.116], ["Ga", 0.8333, 0.6667, 0.116], ["Ga", 0.8333, 0.1667, 0.116], ["N", 0.1667, 0.6667, 0.1303], ["N", 0.3333, 1.0, 0.1303], ["N", 0.1667, 0.1667, 0.1303], ["N", 0.3333, 0.5, 0.1303], ["N", 0.5, 0.8333, 0.1303], ["N", 0.5, 0.3333, 0.1303], ["N", 0.6667, 0.6667, 0.1303], ["N", 0.8333, 1.0, 0.1303], ["N", 0.6667, 0.1667, 0.1303], ["N", 0.8333, 0.5, 0.1303], ["N", 0.0, 0.8333, 0.1303], ["N", 1.0, 0.3333, 0.1303], ["Ga", 0.1667, 0.6667, 0.174], ["Ga", 0.3333, 1.0, 0.174], ["Ga", 0.1667, 0.1667, 0.174], ["Ga", 0.3333, 0.5, 0.174], ["Ga", 0.5, 0.8333, 0.174], ["Ga", 0.5, 0.3333, 0.174], ["Ga", 0.6667, 0.6667, 0.174], ["Ga", 0.8333, 1.0, 0.174], ["Ga", 0.6667, 0.1667, 0.174], ["Ga", 0.8333, 0.5, 0.174], ["Ga", 0.0, 0.8333, 0.174], ["Ga", 1.0, 0.3333, 0.174], ["N", 0.0, 0.5, 0.1882], ["N", 0.1667, 0.8333, 0.1882], ["N", 0.0, 0.0, 0.1882], ["N", 0.1667, 0.3333, 0.1882], ["N", 0.3333, 0.6667, 0.1882], ["N", 0.3333, 0.1667, 0.1882], ["N", 0.5, 0.5, 0.1882], ["N", 0.6667, 0.8333, 0.1882], ["N", 0.5, 0.0, 0.1882], ["N", 0.6667, 0.3333, 0.1882], ["N", 0.8333, 0.6667, 0.1882], ["N", 0.8333, 0.1667, 0.1882], ["Ga", 0.0, 0.5, 0.2319], ["Ga", 0.1667, 0.8333, 0.2319], ["Ga", 0.0, 0.0, 0.2319], ["Ga", 0.1667, 0.3333, 0.2319], ["Ga", 0.3333, 0.6667, 0.2319], ["Ga", 0.3333, 0.1667, 0.2319], ["Ga", 0.5, 0.5, 0.2319], ["Ga", 0.6667, 0.8333, 0.2319], ["Ga", 0.5, 0.0, 0.2319], ["Ga", 0.6667, 0.3333, 0.2319], ["Ga", 0.8333, 0.6667, 0.2319], ["Ga", 0.8333, 0.1667, 0.2319], ["N", 0.1667, 0.6667, 0.2462], ["N", 0.3333, 1.0, 0.2462], ["N", 0.1667, 0.1667, 0.2462], ["N", 0.3333, 0.5, 0.2462], ["N", 0.5, 0.8333, 0.2462], ["N", 0.5, 0.3333, 0.2462], ["N", 0.6667, 0.6667, 0.2462], ["N", 0.8333, 1.0, 0.2462], ["N", 0.6667, 0.1667, 0.2462], ["N", 0.8333, 0.5, 0.2462], ["N", 0.0, 0.8333, 0.2462], ["N", 1.0, 0.3333, 0.2462], ["H", 0.3333, 1.0, 0.269], ["H", 0.1667, 0.1667, 0.269], ["H", 0.3333, 0.5, 0.269], ["H", 0.5, 0.8333, 0.269], ["H", 0.6667, 0.6667, 0.269], ["H", 0.6667, 0.1667, 0.269], ["H", 0.8333, 0.5, 0.269], ["H", 0.0, 0.8333, 0.269], ["H", 1.0, 0.3333, 0.269], ["O", 0.8723, 0.4907, 0.769], ["O", 0.613, 0.507, 0.8907], ["Hf", 0.3453, 0.129, 0.7368], ["O", 0.8245, 0.6382, 0.9591], ["O", 0.9395, 0.3171, 0.8017], ["Hf", 0.6206, 0.3566, 0.8605], ["O", 0.5211, 0.4701, 0.9548], ["Hf", 0.0022, 0.1743, 0.8121], ["O", 0.7484, 0.6664, 0.7848], ["O", 0.2772, 0.7212, 0.9183], ["O", 0.8331, 0.454, 0.8545], ["O", 0.4933, 0.4952, 0.7674], ["O", 0.9284, 0.1052, 0.7702], ["O", 0.6892, 0.3652, 0.6648], ["Hf", 0.8724, 0.0576, 0.6934], ["O", 0.3945, 0.6766, 0.9633], ["O", 0.4706, 0.9742, 0.6662], ["O", 0.2918, 0.1818, 0.6625], ["O", 0.6983, 0.8617, 0.6702], ["O", 0.5292, 0.7685, 0.8938], ["Hf", 0.286, 0.4333, 0.7585], ["O", 0.059, 0.8067, 0.9055], ["Hf", 0.0711, 0.6511, 0.9306], ["O", 0.2112, 0.3242, 0.7994], ["O", 0.019, 0.5115, 0.9604], ["O", 0.1827, 0.3591, 0.6675], ["Hf", 0.1337, 0.9743, 0.9339], ["O", 0.4924, 0.25, 0.7672], ["Hf", 0.0062, 0.4599, 0.8356], ["Hf", 0.2783, 0.3751, 0.8429], ["O", 0.1501, 0.8254, 0.9591], ["Hf", 0.6988, 0.4824, 0.9333], ["O", 0.6386, 0.291, 0.9021], ["O", 0.4021, 0.2919, 0.8583], ["O", 0.1724, 0.8372, 0.6691], ["Hf", 0.3397, 0.3324, 0.6898], ["O", 0.9839, 0.9591, 0.8078], ["Pr", 0.6019, 0.6816, 0.7037], ["O", 0.2068, 0.7632, 0.7839], ["O", 0.5213, 0.142, 0.8487], ["O", 0.3506, 0.5069, 0.8805], ["Hf", 0.5682, 0.6611, 0.7957], ["Hf", 0.958, 0.9703, 0.8621], ["O", 0.6873, 0.5195, 0.7244], ["O", 0.8216, 0.1677, 0.96], ["O", 0.1473, 0.1502, 0.8474], ["Hf", 0.1295, 0.4637, 0.6985], ["O", 0.741, 0.072, 0.7254], ["Hf", 0.582, 0.6485, 0.8682], ["Hf", 0.6752, 0.4654, 0.7681], ["O", 0.6847, 0.1674, 0.7718], ["O", 0.03, 0.6656, 0.8279], ["Hf", 0.3477, 0.7578, 0.81], ["Pr", 0.6108, 0.9863, 0.8627], ["Hf", 0.5308, 0.1564, 0.8002], ["Pr", 0.6248, 0.1675, 0.6938], ["O", 0.6818, 0.8661, 0.9544], ["Pr", 0.3268, 0.3309, 0.9262], ["O", 0.5016, 0.9489, 0.7968], ["Hf", 0.1072, 0.8585, 0.8074], ["Hf", 0.3417, 0.8177, 0.6948], ["Hf", 0.2994, 0.083, 0.858], ["O", 0.0964, 0.8959, 0.8533], ["Hf", 0.6509, 0.155, 0.9309], ["O", 0.4613, 0.2453, 0.7055], ["O", 0.8075, 0.1509, 0.6655], ["O", 0.8482, 0.6823, 0.6682], ["O", 0.2945, 0.1346, 0.9578], ["O", 0.5022, 0.5225, 0.832], ["O", 0.1865, 0.662, 0.719], ["O", 0.7629, 0.0829, 0.906], ["O", 0.8763, 0.5559, 0.9088], ["O", 0.9677, 0.6814, 0.7171], ["Hf", 0.8885, 0.2715, 0.7525], ["O", 0.3273, 0.5003, 0.7153], ["O", 0.2622, 0.0966, 0.9005], ["O", 0.6726, 0.8435, 0.7699], ["O", 0.0857, 0.585, 0.8797], ["O", 0.8265, 0.3591, 0.7191], ["O", 0.1672, 0.3142, 0.9566], ["O", 0.3022, 0.0343, 0.8104], ["O", 0.8697, 0.8894, 0.7213], ["O", 0.2648, 0.2614, 0.736], ["O", 0.9999, 0.2519, 0.7127], ["O", 0.5208, 0.9993, 0.9615], ["O", 0.0089, 0.8033, 0.7683], ["O", 0.4964, 0.4981, 0.6685], ["Hf", 0.9516, 0.6732, 0.8706], ["Hf", 0.0524, 0.6436, 0.7527], ["O", 0.168, 0.9699, 0.7222], ["O", 0.3834, 0.6408, 0.7807], ["O", 0.6366, 0.3593, 0.8131], ["O", 0.992, 0.9878, 0.9614], ["O", 0.441, 0.0042, 0.7314], ["Hf", 0.823, 0.5105, 0.6934], ["Hf", 0.8767, 0.8872, 0.767], ["Hf", 0.4815, 0.8285, 0.9354], ["O", 0.3167, 0.6633, 0.6685], ["O", 0.9803, 0.0135, 0.9052], ["O", 0.2343, 0.5694, 0.8331], ["O", 0.9958, 0.0038, 0.6681], ["O", 0.8073, 0.7548, 0.8641], ["O", 0.0701, 0.3277, 0.8504], ["Hf", 0.2919, 0.6609, 0.8773], ["O", 0.5016, 0.9957, 0.9067], ["O", 0.3528, 0.8335, 0.8526], ["O", 0.8494, 0.0487, 0.8433], ["O", 0.5544, 0.7706, 0.8336], ["Hf", 0.8563, 0.0309, 0.9383], ["Hf", 0.0266, 0.8588, 0.6928], ["Hf", 0.5808, 0.9559, 0.7532], ["O", 0.0979, 0.448, 0.7509], ["O", 0.4946, 0.8092, 0.7202], ["O", 0.9985, 0.498, 0.6704], ["O", 0.6725, 0.3199, 0.9593]]}, "definitions": "The barrier for holes is the channel's valence edge less the insulator's, and that for electrons is the insulator's conduction edge less the channel's. By our own rule, the glass's valence edge passes over one filled level for every 20 anions, which in oxides usually puts it 0.2 to 0.7 eV under the highest, and with nitrogen can put it further. Its conduction edge passes over up to as many empty levels that are spread over fewer than ten atoms.", "run_times": ["r²SCAN and HSE06 on the channel's crystal in our DFT code (4 atoms): 11 s on 16 vCPUs (Intel Xeon).", "melt, quench and vibrations of the glass with PET-MAD, 6 runs (106 atoms): 1,609 to 2,094 s each on 4 vCPUs (AMD EPYC).", "r²SCAN relaxation of the glass in our DFT code, 6 runs (106 atoms): 144 to 896 s each on 16 vCPUs (AMD EPYC, Intel Xeon).", "levels of the glass in our DFT code, once with HSE06 and twice with dielectric-dependent PBE0, 6 runs (106 atoms): 739 to 2,829 s each on 16 vCPUs (Intel Xeon).", "melt and quench of the insulator on the channel with PET-MAD, 10 runs (283 atoms): 890 to 1,595 s each on 16 vCPUs (AMD EPYC, Intel Xeon).", "r²SCAN relaxation of the stack in our DFT code, 10 runs (373 atoms): 545 to 998 s each on 16 vCPUs (Intel Xeon)."]}